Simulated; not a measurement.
{"formula": "Rb6GeBr8", "space_group": "R-3", "property": "effective masses", "method": {"name": "r²SCAN+rVV10 without spin–orbit coupling or phonons, as the bare bands' conductivity masses, averaged over each edge's carriers at 300 K", "program": "The DFT code and BoltzTraP2 26.3.1"}, "notes": ["A carrier's mass is the harmonic mean over directions.", "The distance to the next band is the least at one k-point, among the states within 0.1 eV of the edge.", "A density-of-states mass gives the effective density of states at 300 K, and can lie under the conductivity mass where a band isn't parabolic.", "Coordinates of k are in the reciprocal axes of the conventional cell.", "The remaining notes are on the crystal's structure and ground state.", "The gap of a halide in r²SCAN+rVV10 is typically 25 to 35% too narrow, by our tests."], "caution": "Some of these results are doubtful; see the notes after them.", "values": {"electron_mass_mₑ": 3.0, "electron_masses_by_direction_mₑ": {"in the ab plane": 3.2, "along c": 2.7}, "electron_density_of_states_mass_mₑ": 6.7, "effective_density_of_conduction_states_at_300_K_per_cm3": 4.4e+20, "conduction_bottom_at": "zone-boundary point k = (0.5, 0, 0.5)", "distance_to_the_next_conduction_band_eV": 0.03, "hole_mass_mₑ": 13, "hole_masses_by_direction_mₑ": {"in the ab plane": 11, "along c": 22}, "hole_density_of_states_mass_mₑ": 7.2, "effective_density_of_valence_states_at_300_K_per_cm3": 4.8e+20, "valence_top_at": "zone-boundary point k = (0, 0, 1.5)", "distance_to_the_next_valence_band_eV": 0.55}, "structure": {"cell": {"a": 9.857, "c": 19.663}, "sites": [["Rb", "18f", 0.0181, 0.4057, 0.9196], ["Ge", "3a", 0, 0, 0], ["Br", "6c", 0, 0, 0.3449], ["Br", "18f", 0.0087, 0.2413, 0.0825]], "relaxed_in": "r²SCAN+rVV10", "starting_structure": "a calculated one from the Alexandria database"}, "ground_state": {"method": "r²SCAN+rVV10", "program": "dft", "energy_above_hull_meV_per_atom": 33, "magnetic_order": "none"}, "notes_on_the_results": {"on_the_method": {"known_error": "We have no test on bands as narrow as its electrons' and holes', whose masses depend strongly on the functional, and whose real carriers often hop as small polarons."}}, "run_times": {"this_property": ["r²SCAN+rVV10 single point with band energies, 5 runs (15 atoms, 3×3×3 k-mesh): from 4 s (bands at 23 k-points) to 51 s (bands at 320 k-points) on 16 vCPUs, summing to 2.3 min.", "r²SCAN+rVV10 single point with band energies (15 atoms, 3×3×3 k-mesh, bands at 1 k-point): 11 s on 4 vCPUs (Intel Xeon).", "BoltzTraP2, band interpolation and Boltzmann transport (15 atoms, 5 bands, 367 irreducible k-points): 4 s on 4 vCPUs (AMD EPYC).", "Together these used 38 vCPU-minutes."]}}